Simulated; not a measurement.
{"formula": "Cu2ZnSnS4", "space_group": "Pmn2_1", "property": "point defect", "of": {"defect": "Cu vacancy"}, "method": {"name": "HSE06 supercell at one k-point, with the atoms held where r²SCAN left them after a search in PBEsol, and corrected for its size", "program": "VASP 6.6.1, with our DFT code for the band gap and the permittivities, and pydefect 0.10.1 for the correction", "known_error": "This sort of defect wasn't checked systematically, but donors' levels deeper than 0.1 eV were 0.3 eV from measured ones on average, and anion vacancies' 0.5 eV."}, "notes": ["A shallow level's depth isn't the hybrid's own, since the model takes its mass and permittivity from the study in r²SCAN.", "The remaining notes are on the crystal's structure and ground state.", "A real form can lie above another if it is made at high pressure or temperature. DFT can also misrank two forms, as r²SCAN puts rutile above anatase, and hcp Co above bcc.", "r²SCAN puts Cu's and Ag's filled d levels too high, so such a compound's gap is typically 0.6 to 1.1 eV too narrow, and can close."], "caution": "Some of these results are doubtful; see the notes after them.", "values": {"host_band_gap_eV": 1.22, "stable_charges": [0, -1], "transition_levels": [{"charges": "0/-1", "above_valence_band_eV": 0.07, "below_conduction_band_eV": 1.15, "kind": "shallow acceptor"}]}, "structure": {"cell": {"a": 7.607, "b": 6.615, "c": 6.304}, "sites": [["Cu", "4b", 0.2508, 0.1683, 0], ["Zn", "2a", 0, 0.3341, 0.4953], ["Sn", "2a", 0, 0.664, 0.9957], ["S", "2a", 0, 0.3177, 0.867], ["S", "2a", 0, 0.671, 0.383], ["S", "4b", 0.2432, 0.1554, 0.3628]], "relaxed_in": "r²SCAN", "starting_structure": "a calculated one from the Materials Project"}, "ground_state": {"method": "r²SCAN", "program": "our DFT code", "energy_above_hull_meV_per_atom": 10, "magnetic_order": "none"}, "notes_on_the_results": {"notes": ["Charges from +1 to −1 were calculated, in a supercell of 64 atoms whose images lie 11.9 Å apart. There, at one mean-value k-point, away from Γ, VASP relaxed six defect structures with PBEsol, and then, with r²SCAN, the best at each charge that the defect held. A relaxation stops, often at its first step in the second functional, once it is predicted to gain under 4 meV more in the first or 8 meV in the second, and that gain is counted. One that runs out of steps may have up to 50 meV left. The size correction (after Kumagai and Oba) uses a static permittivity of 9.9 to 11.2 by axis, from our DFT code's perturbation theory with r²SCAN. That functional gives this crystal a direct gap of only 0.39 eV, so the permittivity is a rough one, from a coarse k-mesh that avoids the points of high symmetry.", "VASP then ran HSE06 on two of the defect's structures and on the perfect cell, with the atoms held. Those are the states that were stable in r²SCAN or might become so, and the hybrid hasn't tested any other charge. The valence-band top is the perfect cell's highest level, moved by r²SCAN's step from its k-point to the true top, and the gap of 1.2 eV is HSE06's by our DFT code. These values leave out spin–orbit coupling, which hardly changes the ground state's gap.", "As the Fermi level rises through the gap, the defect's charge goes from 0 to −1. (0/−1) is shallow: no deeper state of its hole was found, and a hydrogen-like model with a calculated band mass of 0.57 free-electron masses binds it by roughly 0.07 eV. No positive state was found to be stable in the gap.", "Counting from the valence-band top, the study from r²SCAN's energies, in the same gap, has (0/−1) shallow, about 0.07 eV from the valence-band top by a hydrogen-like model.", "At a charge of −1, its 4 nearest S (at first 2.30 Å away) move by under 0.05 Å on average.", "In HSE06 some of the charge is in a band at a charge of 0, so that state is left out.", "These further numbers aren't settled. A state at a charge of 0 isn't counted, since some of the charge is in a band. If it is counted, then by HSE06's own states, at 0 and −1, (0/−1) lies 0.10 eV above the valence-band top. The energy of so spread a hole depends on the cell. At its one k-point, the perfect crystal's highest filled level lies 0.14 eV below the valence-band top, and the hole gains up to 0.10 eV by exchange with itself.", "The remaining notes are on the crystal's structure and ground state.", "Another structure of this formula, a measured one (COD 4328658) in space group I-4, lies 8 meV per atom below the crystal."]}, "run_times": {"this_property": ["Our DFT code, r²SCAN single point (16 atoms, 36 k-points): 27 s on 4 vCPUs (Intel Xeon).", "Our DFT code, HSE06 single point (16 atoms, 54 k-points): 2.9 min on 16 vCPUs (AMD EPYC).", "Our DFT code, r²SCAN single point with band energies (16 atoms, 64 k-points, bands at 4 k-points): 48 s on 4 vCPUs (Intel Xeon).", "Our DFT code, r²SCAN DFPT permittivity and Born charges with their ground state (16 atoms, 36 k-points): 5.3 min on 16 vCPUs (AMD EPYC).", "Our DFT code, r²SCAN DFPT Γ-point phonons with their ground state (16 atoms, 36 k-points): 75 min on 16 vCPUs (AMD EPYC).", "pydefect, finite-size charge corrections, 6 runs: 2 s each on 4 vCPUs (AMD EPYC), summing to 12 s.", "Its runs, timed or not, include those on the perfect crystal, and the semilocal search for the defect's structures."]}}